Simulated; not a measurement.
{"formula": "Zn2GeSiN4", "space_group": "P2_1", "property": "Pockels effect", "method": {"name": "r²SCAN perturbation theory for χ⁽²⁾, the Raman tensors, the Born charges and the vibrations at Γ, in a clamped cell at 0 K and at low optical frequency", "program": "The DFT code for χ⁽²⁾, the Raman tensors and the refractive indices for the vibrations, the Born charges and the clamped permittivity for the crystal's structure, with our own scripts for combining those by Veithen, Gonze and Ghosez's formula", "known_error": "In our tests on ten bulk crystals with gaps over 1.5 eV in r²SCAN, a main entry was typically 16% from the measured one and 0.6 to 1.3 times it, but three or four times off against films of AlN and GaN, and other entries were rougher."}, "notes": ["r is in Voigt's notation, with x, y and z along a, b and c. Symmetry gives the entries that aren't listed, and all change sign in the inverted crystal.", "Each largest value is over all polarisations of the light and directions of the field. The field's sense, which isn't given, is the one that makes r positive, and its parts' signs follow that.", "A field E changes the refractive index n by −n³rE/2.", "The electrons' and the ions' parts are given for the six largest entries only.", "The remaining notes are on the crystal's structure and ground state.", "The gap in r²SCAN is typically 20 to 30% too narrow, by our tests."], "structure": {"cell": {"a": 5.343, "b": 5.098, "c": 6.342, "beta": 90.25}, "sites": [["Zn", "2a", 0.0787, 0, 0.3721], ["Zn", "2a", 0.4106, 0.5009, 0.8788], ["Ge", "2a", 0.4245, 0.503, 0.3704], ["Si", "2a", 0.0742, -0.0011, 0.8786], ["N", "2a", 0.0573, 0.3423, 0.9035], ["N", "2a", 0.091, 0.4007, 0.3482], ["N", "2a", 0.3864, 0.8991, 0.8603], ["N", "2a", 0.4361, 0.8653, 0.3879]], "relaxed_in": "r²SCAN", "starting_structure": "a calculated one from the Materials Project"}, "values": {"largest_r_pm_per_V": 0.27, "largest_n3r_pm_per_V": 3.2, "largest_n3r_over_the_permittivity_along_the_field_pm_per_V": 0.34, "of_the_largest_r": {"light_polarised": "at θ = 57° from z and φ = 118° from x", "field": "at θ = 43° from z and φ = −150° from x", "electrons_part_pm_per_V": 0.43, "ions_part_pm_per_V": -0.15, "clamped_permittivity_along_the_field": 9.47, "vibrations_that_give_most": [{"frequency_cm-1": 644, "part_pm_per_V": 0.07, "kinetic_energy": "66% on N and 31% on Si"}, {"frequency_cm-1": 650, "part_pm_per_V": -0.06, "kinetic_energy": "84% on N"}]}, "r_pm_per_V": {"r43": 0.19, "r22": -0.16, "r61": 0.14, "r12": -0.13, "r41": -0.1, "r63": -0.07, "r52": -0.06, "r32": -0.06}, "electrons_parts_pm_per_V": {"r43": 0.35, "r22": -0.58, "r61": 0.27, "r12": 0.28, "r41": -0.09, "r63": -0.09}, "ions_parts_pm_per_V": {"r43": -0.16, "r22": 0.42, "r61": -0.13, "r12": -0.41, "r41": -0.01, "r63": 0.02}, "refractive_indices_for_light_polarised": {"at θ = 64° from z and φ = 0° from x": 2.25, "at θ = 26° from z and φ = 180° from x": 2.263, "along b": 2.275}}, "ground_state": {"method": "r²SCAN", "program": "dft", "energy_above_hull_meV_per_atom": 6, "magnetic_order": "none"}, "notes_on_the_results": {"notes": ["The electrons' response keeps r²SCAN's own gap, which is about 3.2 eV on its k-mesh, though a mesh can miss the band edges. The cell is clamped, as above its acoustic resonances, so the part that a piezoelectric strain adds is left out.", "The product n³r is largest for about the same light and field as r.", "The ratio of n³r to the clamped permittivity along the field is largest for about the same light and field as r.", "The structure was relaxed with older ones. The vibrations and the Born charges have the older ones too."]}, "run_times": {"this_property": ["r²SCAN DFPT Γ-point phonons, permittivity and Born charges with their ground state (16 atoms, 54 k-points, further k-points of its own for the field's response): 1.7 min on 4 vCPUs (Intel Xeon 6975P-C).", "r²SCAN DFPT Raman tensors and χ⁽²⁾ with their ground state (16 atoms, 3×3×3 k-mesh, further k-points of its own for the field's response): 4.7 min on 16 vCPUs (Intel Xeon).", "Together these used 82 vCPU-minutes."]}}